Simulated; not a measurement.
{"formula": "Mg12ZnIn3", "space_group": "P4/mmm", "property": "optical response and colour of a metal", "method": {"name": "r²SCAN", "program": "dft", "known_error": "In our tests on 21 metals, its reflectance near 633 nm missed the measured one by 4 percentage points in the median, but by 19 to 28 in copper, TiN and AuAl₂, and in an earlier test by 38 in VN."}, "notes": ["The spectrum is that of independent particles, without local fields or spin–orbit coupling. The free electrons' damping isn't calculated, but taken as 0.1 eV. The transitions between bands are smeared by 0.1 eV, and their lifetimes, which would smooth peaks and dips, are left out.", "A reflectance is a flat surface's at normal incidence, and the colour is that of its mirror reflection in daylight. They and ε are means over polarisations. The film is free-standing and has that mean ε, and the sunlight is AM1.5G. The sphere is far smaller than the wavelength, and a value for a range is a mean over photon energy. The dip is the lowest clear local minimum from 390 to 750 nm, and its place is only rough.", "The lowest plasmon is taken as the first energy at which ε₁ rises through zero with an ε₂ under 2, or under 5 if that zero is sharp. The strongest peak of energy loss can lie far higher. Over 8 eV ε₁ often grazes zero, so the plasmon can be many eV wide, and another zero could have counted. Its energy hasn't been tested against measurement."], "structure": {"cell": {"a": 4.436, "c": 17.576}, "sites": [["Mg", "1a", 0, 0, 0], ["Mg", "1b", 0, 0, 0.5], ["Mg", "2g", 0, 0, 0.245], ["Mg", "4i", 0, 0.5, 0.1173], ["Mg", "4i", 0, 0.5, 0.3726], ["Zn", "1c", 0.5, 0.5, 0], ["In", "1d", 0.5, 0.5, 0.5], ["In", "2h", 0.5, 0.5, 0.2449]], "relaxed_in": "r²SCAN", "starting_structure": "a calculated one from the Alexandria database"}, "values": {"unscreened_plasma_energy_of_free_electrons_eV": 7.17, "least_unscreened_plasma_energy_over_polarisations_eV": 6.67, "polarisation_of_plasmon_and_onset": "none, as they are those of the mean ε", "lowest_plasmon_eV": 11.38, "interband_onset_eV": null, "reflectance_percent": {"450 nm": 84, "550 nm": 81, "633 nm": 86, "650 nm": 86}, "permittivity_at_633_nm": {"ε1": -28, "ε2": 13}, "dip_in_reflectance": {"wavelength_nm": 520, "reflectance_percent": 81}, "interband_ε2": {"0.5 eV": 108, "0.75 eV": 35, "1 eV": 48, "1.25 eV": 64, "1.5 eV": 28, "2 eV": 12, "3 eV": 5.5, "5 eV": 0.96}, "plasmonic_quality_−ε1/ε2_at_633_nm": 2.1, "colour_CIELAB": {"L*": 93, "a*": 3, "b*": -1, "C*": 3}, "sunlight_absorbed_by_an_opaque_piece_percent": 15, "daylight_through_a_10_nm_film_percent": 20, "width_of_hyperbolic_range_eV": 0.0, "absorption_of_a_small_sphere_in_water_um2_per_um3": {"400 to 700 nm": 7.1, "700 to 1350 nm": 1.5}, "mean_interband_ε2_from_800_to_2500_nm": 50}, "ground_state": {"method": "r²SCAN", "program": "dft", "energy_above_hull_meV_per_atom": 15, "magnetic_order": "none"}, "notes_on_the_results": {"notes": ["The free electrons' plasma energy is 7.17 eV (7.4 across c and 6.7 along c). With the transitions between bands, the lowest plasmon lies at 11.38 eV, where the mean ε₁ rises through zero and ε₂, with the free electrons' part, is 0.11.", "Up to 8 eV, the mean ε₂ of the transitions between bands has a local peak of 71 at 1.2 eV. It is already over 1 at 0.3 eV, the lowest energy that is looked at, so no onset is given. A clear window, in which it stays under 1 just above the plasmon, is looked for only where the plasmon lies under 5 eV.", "The absorption of a small sphere of it in water has no strong, clear peak between 0.5 and 5 eV, but rises to 170 μm² per μm³ by 5 eV. The sphere's plasmon needs ε₁ near −3.5 and a small ε₂."]}, "run_times": {"this_property": ["r²SCAN single point with independent-particle optics (16 atoms, 196 k-points, 98-point k-mesh for the optics, 188 bands, k·p interpolation between the k-points): 3.3 min on 4 vCPUs (AMD EPYC)."]}}